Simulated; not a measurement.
{"formula": "In7Sn5", "space_group": "Pmm2", "property": "electric field gradients and quadrupole couplings", "method": {"name": "r²SCAN", "program": "dft", "known_error": "In our tests on 74 crystals, 83 quadrupole couplings of various elements lay typically 10% from the measured ones, and within 25% four times in five, though small ones can be far off."}, "notes": ["The gradients are for atoms at rest. Vzz is the tensor's principal value of largest size. A coupling is the size of eQVzz/h, for the isotope's tabulated quadrupole moment Q (Stone, IAEA, INDC(NDS)-0833, 2021). A site's number counts its element's sites in the structure's order.", "Spin–orbit coupling is left out, which can move the gradients at and beside In and Sn. In our tests it moved some heavy elements' by next to nothing, and Bi's in Bi₂Se₃ by over half.", "The remaining notes are on the crystal's structure and ground state.", "r²SCAN puts grey tin, the reference for Sn, about 0.1 eV per atom too far below white tin, the metal (against the real difference in Mehl et al., arXiv:2010.07168). So a metal's formation energy can be about 0.1 eV too high for each Sn atom, as our fit to measured intermetallics also finds, with a wide scatter. That changes its energy above the hull only where elemental Sn is a competing phase."], "caution": "Some of these results are doubtful; see the notes after them.", "values": {"sites": {"In1": {"Vzz_1e21_V_per_m2": 5.02, "asymmetry": 0.01, "Vzz_axis": "along c", "isotope": "115In", "quadrupole_coupling_size_MHz": 93.6, "highest_NQR_line_MHz": 15.6}, "In2": {"Vzz_1e21_V_per_m2": 4.16, "asymmetry": 0.27, "Vzz_axis": "along c", "isotope": "115In", "quadrupole_coupling_size_MHz": 77.7, "highest_NQR_line_MHz": 12.9}, "In3": {"Vzz_1e21_V_per_m2": 5.31, "asymmetry": 0.09, "Vzz_axis": "along c", "isotope": "115In", "quadrupole_coupling_size_MHz": 99.0, "highest_NQR_line_MHz": 16.5}, "In4": {"Vzz_1e21_V_per_m2": 4.69, "asymmetry": 0.03, "Vzz_axis": "at 90° to its shortest bond (to In)", "isotope": "115In", "quadrupole_coupling_size_MHz": 87.5, "highest_NQR_line_MHz": 14.6}, "In5": {"Vzz_1e21_V_per_m2": 4.9, "asymmetry": 0.15, "Vzz_axis": "at 90° to its shortest bond (to In)", "isotope": "115In", "quadrupole_coupling_size_MHz": 91.6, "highest_NQR_line_MHz": 15.2}, "Sn1": {"Vzz_1e21_V_per_m2": 5.2, "asymmetry": 0.3}, "Sn2": {"Vzz_1e21_V_per_m2": 5.46, "asymmetry": 0.04}, "Sn3": {"Vzz_1e21_V_per_m2": 4.66, "asymmetry": 0.02}}}, "structure": {"cell": {"a": 3.186, "b": 9.627, "c": 10.521}, "sites": [["In", "1a", 0, 0, 0], ["In", "1a", 0, 0, 0.5], ["In", "1d", 0.5, 0.5, 0.2553], ["In", "2g", 0, 0.3334, 0.5043], ["In", "2h", 0.5, 0.1675, 0.7496], ["Sn", "1d", 0.5, 0.5, 0.7566], ["Sn", "2g", 0, 0.3325, 1.0025], ["Sn", "2h", 0.5, 0.1668, 0.254]], "relaxed_in": "r²SCAN", "starting_structure": "a calculated one from the Alexandria database"}, "ground_state": {"method": "r²SCAN", "program": "dft", "energy_above_hull_meV_per_atom": 97, "magnetic_order": "none"}, "notes_on_the_results": {"notes": ["At In1, a coarser mesh of k-points changes the gradient by 7%.", "At In2, a coarser mesh of k-points changes the gradient by 7%.", "At In5, a coarser mesh of k-points changes the gradient by 8%.", "By Löwdin's projections, In1's p orbital along the axis of Vzz holds 0.52 electrons, and the two across it 0.59 each on average; In3's p orbital along the axis of Vzz holds 0.52 electrons, and the two across it 0.59 each on average; In5's p orbital along the axis of Vzz holds 0.52 electrons, and the two across it 0.58 each on average. These counts move charge from anions to cations, so they compare only between sites with like neighbours, and to about 0.03 electron. In our tests an imbalance of under 0.2 electron followed the gradient poorly.", "At Sn1, Sn2 and Sn3, a coarser mesh of k-points may change the gradient by up to a quarter, or by 0.04 × 10²¹ V/m² where it is small."]}, "run_times": {"this_property": ["r²SCAN single point with electric field gradients, 2 runs (12 atoms): 20 s (288 k-points) and 30 s (600 k-points) on 16 vCPUs (AMD EPYC).", "r²SCAN single point (12 atoms, 288 k-points): 22 s on 16 vCPUs (AMD EPYC).", "Together these used 19 vCPU-minutes."]}}